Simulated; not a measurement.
{"formula": "ScAlO3", "space_group": "Pnma", "property": "point defect", "of": {"defect": "interstitial Al"}, "method": {"name": "r²SCAN supercell at one k-point, searched from several starting structures in PBEsol, corrected for its size, and set against HSE06's band edges", "program": "VASP 6.6.1, with our DFT code for the band edges and the permittivity, our DFT code for the search for higher spins, and pydefect 0.10.1 for the correction", "known_error": "This sort of defect wasn't checked systematically, but donors' levels deeper than 0.1 eV were 0.4 eV from measured ones on average, and anion vacancies' 0.6 eV; formation energies were 0.5 eV off for Schottky and Frenkel pairs, nearly all in halides, and a like calculation of neutral oxygen vacancies was 0.8 eV off."}, "notes": ["Charges from +3 to +1 were calculated, in a supercell of 80 atoms whose images lie 9.9 Å apart. There, at one mean-value k-point, away from Γ, VASP relaxed nine defect structures with PBEsol, and then, with r²SCAN, the best at each charge that the defect held. A relaxation stops, often at its first step in the second functional, once it is predicted to gain under 4 meV more in the first or 8 meV in the second, and that gain is counted. One that runs out of steps may have up to 50 meV left. The size correction (after Kumagai and Oba) uses a static permittivity of 16 to 20 by axis.", "The remaining notes are on the crystal's structure and ground state.", "The gap in r²SCAN is typically 20 to 30% too narrow, by our tests."], "caution": "Some of these results are doubtful; see the notes after them.", "structure": {"cell": {"a": 5.223, "b": 7.211, "c": 4.929}, "sites": [["Sc", "4c", 0.0695, 0.25, 0.4784], ["Al", "4a", 0, 0, 0], ["O", "4c", 0.4555, 0.25, 0.6208], ["O", "8d", 0.1947, 0.5617, 0.6915]], "relaxed_in": "r²SCAN", "starting_structure": "a measured one from the Crystallography Open Database"}, "values": {"host_band_gap_eV": 6.57, "stable_charges": [3, 2, 1, 0], "further_charges_may_be_stable": true, "transition_levels": [{"charges": "+3/+2", "above_valence_band_eV": 4.72, "below_conduction_band_eV": 1.85}, {"charges": "+2/+1", "above_valence_band_eV": 5.64, "below_conduction_band_eV": 0.94}, {"charges": "+1/0", "above_valence_band_eV": null, "below_conduction_band_eV": null}], "formation_energy_with_fermi_level_at_valence_band_top_eV": {"+3": -6.65, "+2": -1.93, "+1": 3.71, "0": null}, "formation_energy_with_fermi_level_in_mid_gap_eV": 3.21, "growth_for_these_energies": {"favours_the_defect": "most", "chemical_potentials_from_elements_at_0_K_eV": {"Al": -0.14}, "in_equilibrium_with": ["the phases into which the crystal would decompose, in its place", "solid Al₂O₃ from the Materials Project", "solid ScAl₃ from the Materials Project"]}, "opposite_growth": {"chemical_potentials_from_elements_at_0_K_eV": {"Al": -6.62}, "in_equilibrium_with": ["the phases into which the crystal would decompose, in its place", "O₂ gas at 1000 K and 1 bar", "solid Sc₃AlO₆ from Alexandria"], "adds_to_formation_energy_eV": 6.48}, "unpaired_electrons": {"+3": 0, "+2": 1, "+1": null}, "capture_of_a_carrier": {"charge_before": 2, "captures": "hole", "zero_phonon_line_eV": 4.72, "relaxation_energy_eV": 1.25, "mean_phonon_energy_meV": 69, "huang_rhys_factor": 18.3, "classical_barrier_to_nonradiative_capture_eV": 2.39, "emission_peak_if_radiative_eV": 3.47, "emission_width_at_300_K_eV": 0.74}}, "ground_state": {"method": "r²SCAN", "program": "our DFT code", "energy_above_hull_meV_per_atom": 15, "magnetic_order": "none"}, "notes_on_the_results": {"notes": ["Aligned by the mean electrostatic potential, HSE06's valence-band top lies 0.77 eV below r²SCAN's, and its conduction-band bottom 0.59 eV above r²SCAN's, whose gap is 5.22 eV with the supercell's settings. Unless it is said below, a deep level stays put while those edges move, so its depth changes by that edge's shift.", "The level (+1/0) isn't settled: at a charge of 0, its electron might trap itself in so polar a crystal, and no distortion that would trap it was calculated. It isn't known whether the defect can turn negative.", "At a charge of +3, it has 5 O at 1.68 to 2.00 Å. At a charge of +2, with one unpaired electron and 69% of the atoms' spin on one Sc, it has 4 O at 1.71 to 1.92 Å. At a charge of +1, it has 4 O at 1.76 to 1.88 Å.", "These energies put the crystal 15 meV per atom above its competing phases of other formulas, which is within the functional's error, so it is taken as level with them, which narrows the chemical potentials' range or fixes them. From its element at 0 K, whatever else that would form, it costs 0.14 eV less.", "Where a closed shell's last filled and first empty orbitals lay close in energy and were at least partly localised, our DFT code relaxed it in r²SCAN both without spin and as a triplet. For the charge of +1, where they lay 0.49 eV apart, the triplet puts an electron into the conduction band, and so isn't counted as a state of the defect; its total energy is 0.01 eV lower than the closed shell's. With the true, wider gap the defect might hold such a triplet, so the spin at +1 is unsure in r²SCAN. No state with opposed spins and no net moment was sought.", "At a charge of +2 the defect can capture a hole from the valence-band top, which frees 4.72 eV. The atoms then move, by 2.7 amu^½ Å in mass-weighted distance, and give 1.25 eV to phonons, so the emission peaks at 3.47 eV. Of that relaxation, 0.42 eV is the correction for the cell's size, mostly for the ions' polarisation beyond it. The motion and its forces are only those within the cell. By the forces that set off that motion, the phonons' mean energy is 69 meV, and so the Huang–Rhys factor is 18. That makes the band 0.69 eV wide at half its height in the cold, and 0.74 eV at 300 K. The two states' parabolas cross 2.4 eV up, which is the classical barrier to capture without light. Any error in HSE06's gap passes into these energies. Stiff modes rule the phonons' mean energy, so the Huang–Rhys factor is a lower bound. The hole is taken from its band's edge, though by this method it first traps itself in this crystal, by 0.43 eV, which would lower the zero-phonon line by as much. In our tests in GaN, this method's emission peaks were 0.15 to 0.9 eV too low.", "These further numbers aren't settled. With a calculated band mass of 3.2 free-electron masses, a hydrogen-like model would bind the electron at a charge of 0 by roughly 0.13 eV.", "These numbers aren't settled, and are only for information. With the Fermi level at the valence-band top, the formation energy came out at 10.15 eV or less at a charge of 0. A bound isn't a run's energy, but that of the next charge with a weakly bound carrier added.", "O₂ is taken as no richer than at 1000 K and 1 bar, and all else is at 0 K. With the Fermi level less than 2.22 eV above the valence-band top its energy is below zero, so it would form until it had pushed the Fermi level back.", "The size correction reaches 1.7 eV, so the energy at a charge of +3 is less sure. Each charge's spin was chosen in PBEsol, unless a triplet was run as above, and at a k-point that splits degenerate levels, so a higher one may be the true one. Only its likeliest places were calculated, so a lower one may have been missed. Only the nearest neighbours are listed, so longer bonds may be left out. HSE06 often makes so wide a gap too narrow, by a few tenths of an eV or, in the widest, by over 2 eV, so levels may lie further from one edge or both than is given, and one just inside the true gap may be missed. The edges' error also passes into the formation energies of charged states, and of those with a shallow or localised carrier."]}, "run_times": {"this_property": ["Our DFT code, r²SCAN single point (20 atoms, 72 k-points): 7 s on 4 vCPUs (AMD EPYC).", "Our DFT code, HSE06 single point with band energies (20 atoms, 36 k-points, bands at 4 k-points): 47 s on 16 vCPUs (AMD EPYC).", "Our DFT code, r²SCAN single point with band energies (20 atoms, 96 k-points, bands at 4 k-points): 13 s on 4 vCPUs (AMD EPYC).", "Our DFT code, r²SCAN DFPT Γ-point phonons, permittivity and Born charges with their ground state (20 atoms, 72 k-points, further k-points of its own for the field's response): 28 s on 16 vCPUs (AMD EPYC).", "pydefect, finite-size charge corrections, 15 runs: 2 to 3 s each on 4 vCPUs, summing to 39 s.", "Our DFT code, r²SCAN relaxation of a supercell's atoms, to compare its spins, 2 runs (81 atoms, 1 k-point): 58 s (3 steps) and 3.5 min (spin-polarised, 5 steps) on 4 vCPUs (Intel Xeon).", "Its runs, timed or not, include those on the perfect crystal, and any on an element, but not those behind its hull of competing phases."]}}